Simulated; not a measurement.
{"material": "amorphous SiO₂/largely crystalline HfO₂ with an oxide layer of 75% Y and 25% W", "family": "dipole layers between amorphous silica and largely crystalline hafnia", "design": {"dopant": "Y", "codopant": "W", "share": 25}, "added_cations_1e14_per_cm2": {"W": 1.81, "Y": 5.44}, "method": "Learned potentials made this structure. NEP89 quenched the two films, and PET-MAD relaxed them, and then, with every mass set to 25 u, melted the middle of the stack at 5000 K, held it at 3200 K for 4.5 ps, cooled it to 1400 K in 9 ps and then to 100 K, and relaxed it. r²SCAN at 500 eV (PAW, Γ point, dipole correction) then relaxed it for up to 12 steps, towards 0.12 eV/Å. Atoms tagged 0 stayed where the potentials put them, and those tagged 2 moved as one body. The undoped stacks' and crystalline oxides' values were calculated beforehand in the DFT code, with the same PAW files. A threshold shift is the vacuum step of a blank, which is the same stack with a layer of HfO₂, less this stack's.", "check_against_measurements": "This method missed its check: for six elements, differences between mean shifts were 0.32 V off, where 0.25 was allowed and predicting no change gives 0.44. That supports a large change's direction, and not its size. The other quantities are unchecked. No measured shift was compared for W. Measured with Y alone, in other stacks: −0.14 V for 0.1 nm of its oxide, and −0.22 V for 0.7 nm (Zheng et al., IEEE Transactions on Electron Devices, 2022).", "limits": "There is no silicon channel, gate metal or fixed charge, and the layer was put at the interface by hand. The potentials have no explicit long-range electrostatics. PET-MAD's energies favour large dipoles more than r²SCAN's do, so it probably exaggerates differences between layers. The slab's free faces can set its gap. The melt's height is fixed by an assumed volume for each oxide, which the added thickness mostly repeats.", "note": "This is one small glass. Its step scatters from glass to glass by 0.6 to 1.2 V, depending on the layer, so only the mean of many is a prediction. A state's shares are as the DFT code divides it among the atoms, and another division would give other shares.", "zero_of_the_shifts": "The blank only adds HfO₂ to HfO₂, which should shift nothing, yet its vacuum step lies 0.26 ± 0.05 V from that of the stack with no layer, for an unknown cause. So the zero of these shifts is unsure by about that much, and those from the blank were mostly more negative than the measured ones.", "threshold_shift_of_all_cells_V": {"mean": -0.401, "standard_error": 0.072, "cells": 128, "mean_from_the_stack_with_no_layer": -0.137}, "r2SCAN": {"vacuum_step_hafnia_less_silica_eV": -1.508, "slab_gap_eV": 3.423, "highest_filled_state_shares": {"O": 0.95, "Si": 0.03, "Hf": 0.0, "Y": 0.01, "W": 0.0}, "lowest_empty_state_shares": {"O": 0.4, "Si": 0.01, "Hf": 0.03, "Y": 0.02, "W": 0.54}, "threshold_shift_V": -0.195, "largest_force_left_eV_per_angstrom": 0.033, "dopants": {"W": {"effective_coordination_number": 4.54, "oxygen_bond_angstrom": 1.841, "share_of_its_oxygens_on_Si": 0.36, "share_of_its_oxygens_on_Hf": 0.36}, "Y": {"effective_coordination_number": 5.7, "oxygen_bond_angstrom": 2.296, "share_of_its_oxygens_on_Si": 0.28, "share_of_its_oxygens_on_Hf": 0.62}}, "Si_O_Si_bridges": 43, "oxygens_on_one_Si": 10, "O_O_bonds": 0}, "structure_from_the_learned_potentials": {"cell_angstrom": [10.5, 10.5, 29.0], "elements": "O O O O O Si Si Si Si O Si Si O O O O O O O O Si Si O O Si Si O O O O Si O O Si Si O O Si O O Si Si Si Si O Si O O O O O O Si Si O O O Si O O O O O Si O O O O O Si O O Hf O Hf Hf Hf Hf O O O O O O O O O O O Hf O O O O O O O O O O O O O O Hf Hf Hf O O O O O Hf Hf Hf O O O O O Hf Hf Hf Hf Hf Hf O Hf O Hf Hf O O O O O Hf Hf O O Hf O O O O O O Y O Y O O W O O O Y Y O O Y Y O W O O O", "tags": "01101001111001001110010101100011110000111111101110000111000000000011100122111121112121122122212112121221121221212121121212212222112211112122211211111111111111111111111", "positions_angstrom": [[1.5, 6.109, 8.34], [0.401, 9.949, 11.259], [5.024, 9.983, 14.049], [9.453, 1.032, 5.014], [0.381, 7.586, 12.552], [4.208, 8.184, 6.019], [9.647, 2.476, 5.808], [9.436, 0.154, 15.378], [0.882, 8.377, 11.251], [4.275, 9.563, 10.536], [7.889, 4.7, 9.282], [3.072, 6.487, 8.207], [7.533, 4.379, 7.71], [7.924, 0.203, 16.001], [8.498, 3.562, 5.395], [2.8, 2.696, 7.333], [2.258, 1.48, 9.687], [1.007, 2.167, 11.998], [4.265, 7.337, 14.859], [9.347, 2.106, 7.372], [7.524, 4.675, 6.124], [0.477, 2.035, 13.552], [7.769, 8.031, 7.452], [3.625, 2.943, 11.368], [6.704, 9.218, 7.482], [10.499, 6.633, 8.686], [5.182, 7.282, 11.626], [3.265, 4.152, 5.248], [8.193, 6.123, 5.739], [9.105, 8.671, 5.212], [2.442, 1.826, 11.266], [6.373, 0.912, 10.21], [9.206, 0.277, 9.467], [7.324, 2.022, 10.962], [9.963, 10.041, 5.525], [0.976, 9.902, 5.006], [5.645, 8.907, 6.297], [2.952, 1.328, 8.197], [7.915, 3.213, 9.996], [3.044, 0.626, 12.247], [6.186, 5.942, 11.665], [3.988, 7.976, 10.789], [9.281, 10.384, 11.046], [4.853, 3.215, 12.457], [9.342, 5.554, 9.195], [2.338, 2.895, 5.776], [8.608, 1.28, 11.633], [3.676, 6.879, 9.647], [6.739, 5.511, 10.14], [3.351, 7.867, 7.372], [0.69, 3.065, 5.644], [9.98, 10.101, 7.147], [4.397, 5.188, 5.887], [5.285, 10.411, 9.576], [5.985, 9.129, 8.901], [5.153, 4.82, 12.345], [5.934, 4.643, 5.684], [2.359, 10.478, 5.621], [3.961, 5.355, 7.455], [3.424, 9.337, 5.199], [2.252, 0.192, 7.253], [2.692, 1.472, 5.026], [4.458, 0.77, 8.461], [8.807, 7.499, 6.345], [10.143, 7.243, 7.209], [4.354, 6.725, 5.272], [0.307, 7.717, 9.875], [9.814, 0.994, 14.001], [6.309, 2.584, 12.083], [9.003, 0.622, 7.929], [7.481, 0.161, 7.499], [2.525, 8.098, 11.581], [3.97, 5.051, 23.566], [5.12, 3.3, 23.99], [6.054, 8.049, 19.021], [3.115, 2.095, 19.985], [8.166, 5.145, 19.954], [0.382, 6.074, 18.69], [10.37, 3.31, 23.994], [2.854, 9.15, 17.739], [3.816, 0.984, 15.841], [9.831, 4.319, 19.106], [2.678, 3.308, 23.941], [6.736, 6.718, 20.338], [5.44, 5.052, 22.176], [9.108, 0.331, 18.864], [9.483, 6.711, 20.004], [5.439, 8.553, 22.174], [10.366, 10.309, 23.989], [2.352, 8.776, 19.715], [7.924, 10.307, 23.94], [7.966, 8.557, 21.982], [5.441, 1.555, 22.172], [9.795, 6.126, 16.94], [2.675, 10.305, 23.937], [7.835, 2.422, 17.837], [8.253, 4.751, 15.474], [2.719, 1.56, 21.982], [7.904, 7.999, 18.079], [2.717, 8.559, 21.977], [5.589, 7.053, 17.064], [5.117, 10.304, 23.987], [5.115, 6.802, 23.989], [1.583, 3.234, 20.336], [7.761, 6.516, 16.76], [1.305, 10.31, 22.464], [3.971, 0.283, 17.751], [7.968, 5.056, 21.985], [10.366, 6.806, 23.99], [1.972, 7.179, 16.067], [7.923, 6.81, 23.94], [1.026, 10.083, 20.385], [6.559, 3.304, 22.465], [7.331, 0.455, 17.965], [1.308, 3.31, 22.466], [7.354, 7.647, 15.104], [6.849, 3.574, 20.259], [7.97, 1.559, 21.984], [6.772, 9.752, 19.75], [7.927, 3.307, 23.941], [3.327, 5.509, 19.992], [3.968, 8.553, 23.563], [9.218, 8.556, 23.568], [6.036, 3.452, 18.386], [6.554, 6.803, 22.465], [9.221, 5.056, 23.569], [2.674, 6.808, 23.933], [3.973, 1.553, 23.565], [1.668, 6.734, 20.354], [5.663, 8.554, 15.458], [6.556, 10.305, 22.464], [0.189, 8.559, 22.178], [0.507, 3.691, 16.557], [5.497, 1.505, 18.375], [2.589, 1.865, 18.036], [2.409, 5.498, 18.209], [9.222, 1.559, 23.569], [3.684, 6.097, 16.498], [0.191, 1.562, 22.178], [2.719, 5.054, 21.98], [1.304, 6.808, 22.461], [4.144, 7.304, 19.591], [3.623, 0.015, 19.771], [0.189, 5.058, 22.176], [5.642, 9.629, 17.236], [1.826, 1.778, 14.422], [7.454, 6.274, 12.555], [2.917, 3.057, 15.951], [0.005, 0.647, 16.534], [2.168, 6.974, 13.923], [10.339, 3.497, 13.973], [4.62, 4.246, 17.031], [10.018, 4.691, 15.363], [2.877, 5.022, 15.017], [8.487, 9.16, 11.689], [2.392, 9.589, 14.471], [9.333, 8.954, 19.982], [8.805, 7.761, 13.27], [0.047, 6.106, 14.444], [7.196, 5.152, 18.13], [10.105, 2.206, 18.241], [0.984, 8.998, 16.528], [9.802, 9.095, 15.038], [3.484, 0.445, 14.042], [4.332, 2.473, 13.827], [4.294, 3.709, 19.735], [0.567, 8.198, 18.554]]}, "structure_after_r2SCAN": {"cell_angstrom": [10.5, 10.5, 29.0], "elements": "O O O O O Si Si Si Si O Si Si O O O O O O O O Si Si O O Si Si O O O O Si O O Si Si O O Si O O Si Si Si Si O Si O O O O O O Si Si O O O Si O O O O O Si O O O O O Si O O Hf O Hf Hf Hf Hf O O O O O O O O O O O Hf O O O O O O O O O O O O O O Hf Hf Hf O O O O O Hf Hf Hf O O O O O Hf Hf Hf Hf Hf Hf O Hf O Hf Hf O O O O O Hf Hf O O Hf O O O O O O Y O Y O O W O O O Y Y O O Y Y O W O O O", "tags": "01101001111001001110010101100011110000111111101110000111000000000011100122111121112121122122212112121221121221212121121212212222112211112122211211111111111111111111111", "positions_angstrom": [[1.5, 6.109, 8.34], [0.392, 10.072, 11.219], [4.986, 10.268, 13.926], [9.453, 1.032, 5.014], [0.359, 7.732, 12.468], [4.208, 8.184, 6.019], [9.647, 2.476, 5.808], [9.4, 0.408, 15.256], [0.874, 8.504, 11.17], [4.276, 9.638, 10.528], [7.893, 4.767, 9.264], [3.072, 6.487, 8.207], [7.533, 4.379, 7.71], [7.886, 0.49, 15.857], [8.498, 3.562, 5.395], [2.8, 2.696, 7.333], [2.223, 1.543, 9.646], [0.953, 2.394, 11.881], [4.223, 7.64, 14.75], [9.347, 2.106, 7.372], [7.524, 4.675, 6.124], [0.43, 2.293, 13.443], [7.769, 8.031, 7.452], [3.571, 3.139, 11.246], [6.704, 9.218, 7.482], [10.51, 6.666, 8.681], [5.21, 7.403, 11.571], [3.265, 4.152, 5.248], [8.193, 6.123, 5.739], [9.105, 8.671, 5.212], [2.392, 2.013, 11.184], [6.4, 0.96, 10.163], [9.211, 0.351, 9.463], [7.295, 2.105, 10.925], [9.963, 10.041, 5.525], [0.976, 9.902, 5.006], [5.645, 8.907, 6.297], [2.952, 1.328, 8.197], [7.91, 3.304, 10.0], [2.994, 0.825, 12.162], [6.207, 6.065, 11.591], [3.986, 8.049, 10.746], [9.27, 10.499, 11.04], [4.807, 3.377, 12.337], [9.353, 5.597, 9.198], [2.338, 2.895, 5.776], [8.582, 1.388, 11.606], [3.672, 6.906, 9.644], [6.742, 5.62, 10.069], [3.351, 7.867, 7.372], [0.69, 3.065, 5.644], [9.98, 10.101, 7.147], [4.397, 5.188, 5.887], [5.309, 10.445, 9.57], [5.991, 9.142, 8.906], [5.161, 4.958, 12.247], [5.934, 4.643, 5.684], [2.359, 10.478, 5.621], [3.961, 5.355, 7.455], [3.424, 9.337, 5.199], [2.252, 0.192, 7.253], [2.692, 1.472, 5.026], [4.458, 0.77, 8.461], [8.807, 7.499, 6.345], [10.143, 7.243, 7.209], [4.354, 6.725, 5.272], [0.312, 7.813, 9.807], [9.791, 1.228, 13.876], [6.229, 2.67, 11.991], [9.003, 0.622, 7.929], [7.481, 0.161, 7.499], [2.509, 8.204, 11.506], [3.96, 5.431, 23.411], [5.11, 3.68, 23.836], [6.022, 8.39, 18.879], [3.112, 2.45, 19.829], [8.149, 5.494, 19.807], [0.366, 6.4, 18.536], [10.36, 3.689, 23.84], [2.841, 9.468, 17.607], [3.762, 1.278, 15.734], [9.802, 4.643, 18.958], [2.668, 3.687, 23.786], [6.733, 7.084, 20.194], [5.43, 5.431, 22.022], [9.06, 0.657, 18.721], [9.476, 7.04, 19.85], [5.429, 8.932, 22.019], [10.356, 10.688, 23.834], [2.319, 9.119, 19.571], [7.914, 10.687, 23.785], [7.956, 8.936, 21.828], [5.431, 1.934, 22.017], [9.756, 6.429, 16.806], [2.665, 10.684, 23.782], [7.811, 2.746, 17.678], [8.188, 5.033, 15.374], [2.709, 1.939, 21.827], [7.883, 8.321, 17.936], [2.707, 8.938, 21.822], [5.555, 7.374, 16.945], [5.107, 10.683, 23.832], [5.104, 7.181, 23.834], [1.612, 3.632, 20.186], [7.737, 6.827, 16.631], [1.295, 10.689, 22.309], [3.951, 0.599, 17.632], [7.958, 5.435, 21.83], [10.356, 7.185, 23.836], [1.939, 7.444, 15.974], [7.913, 7.19, 23.785], [1.004, 10.452, 20.221], [6.548, 3.683, 22.31], [7.298, 0.787, 17.812], [1.298, 3.69, 22.311], [7.301, 7.93, 14.969], [6.845, 3.914, 20.119], [7.96, 1.938, 21.829], [6.732, 10.097, 19.597], [7.917, 3.687, 23.787], [3.305, 5.84, 19.849], [3.958, 8.932, 23.408], [9.208, 8.936, 23.413], [6.029, 3.772, 18.25], [6.544, 7.183, 22.31], [9.211, 5.435, 23.414], [2.664, 7.188, 23.778], [3.963, 1.933, 23.41], [1.652, 7.082, 20.203], [5.626, 8.848, 15.331], [6.546, 10.684, 22.31], [0.179, 8.938, 22.023], [0.478, 3.97, 16.438], [5.467, 1.831, 18.25], [2.562, 2.192, 17.903], [2.387, 5.801, 18.072], [9.212, 1.938, 23.414], [3.672, 6.389, 16.375], [0.181, 1.942, 22.023], [2.709, 5.433, 21.825], [1.293, 7.187, 22.307], [4.122, 7.637, 19.459], [3.595, 0.352, 19.641], [0.179, 5.437, 22.021], [5.61, 9.95, 17.096], [1.781, 2.058, 14.308], [7.48, 6.376, 12.48], [2.867, 3.354, 15.832], [-0.038, 0.922, 16.406], [2.138, 7.196, 13.829], [10.267, 3.745, 13.856], [4.602, 4.549, 16.895], [9.954, 4.94, 15.255], [2.869, 5.308, 14.886], [8.458, 9.277, 11.648], [2.346, 9.853, 14.4], [9.304, 9.276, 19.816], [8.793, 7.897, 13.212], [0.018, 6.343, 14.358], [7.154, 5.487, 18.006], [10.088, 2.51, 18.124], [0.976, 9.292, 16.383], [9.763, 9.343, 14.936], [3.438, 0.704, 13.959], [4.26, 2.693, 13.716], [4.295, 4.06, 19.597], [0.546, 8.525, 18.411]]}, "run_times": ["melt and quench of 2 cells with the learned potential PET-MAD, 64 runs (167 atoms): 2,083 to 6,681 s each on 4 vCPUs (AMD EPYC, Intel Xeon).", "r²SCAN relaxation, 128 runs (167 atoms): 107 to 625 s each on 16 vCPUs (AMD EPYC, Intel Xeon).", "HSE06 single point, 4 runs (167 atoms): 434 to 575 s each on 16 vCPUs (AMD EPYC)."]}